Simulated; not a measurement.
{"formula": "Sc3Rh2Al9", "space_group": "Immm", "property": "relaxed structure and formation energy", "method": {"name": "r²SCAN", "program": "dft", "known_error": "On alloys and other crystals with few anions or none in our tests, it missed measured formation enthalpies by 0.05 eV per atom and volumes by 1.5% on average. Its competing phases and elements may have used any of our builds. Put on one zero, their energies agreed within 0.13 meV per atom in nine of ten, but about one magnetic run in fifty ended in another state."}, "notes": ["A learned potential took the relaxation's first steps, and DFT finished it. No distortion of lower symmetry was looked for, except any that an order of spins or orbitals brings, so the crystal may be unstable against one.", "The hull is built from a list of measured and predicted phases of these elements, in the same method. Most of those were relaxed by a learned potential and then loosely by DFT, which in a few left the potential's cell as it was.", "In our tests the cohesive energies of 22 transition metals missed by 0.4 eV per atom on average, and a compound carries its elements' errors in proportion.", "The states at the Fermi level are averaged over about 0.1 eV.", "A label such as Sc1 counts that element's sites, in the structure's order.", "The formation energy is relative to hcp Sc (ferromagnetic in r²SCAN, unlike the real metal; the moments lower that metal by about 40 meV per Sc atom), fcc Rh and fcc Al.", "Our list of phases has no other structure of this formula, so none was compared."], "structure": {"cell": {"a": 4.191, "b": 9.518, "c": 11.822}, "sites": [["Sc", "2a", 0, 0, 0], ["Sc", "4i", 0, 0, 0.2911], ["Rh", "4h", 0, 0.1678, 0.5], ["Al", "2d", 0.5, 0, 0.5], ["Al", "8l", 0, 0.2866, 0.1358], ["Al", "8l", 0, 0.3651, 0.357]], "relaxed_in": "r²SCAN", "before_relaxation": {"source": "a calculated one from the Alexandria database", "space_group": "Immm", "cell": {"a": 4.204, "b": 9.591, "c": 11.862}, "sites": [["Sc", "2a", 0, 0, 0], ["Sc", "4i", 0, 0, 0.2906], ["Rh", "4h", 0, 0.1673, 0.5], ["Al", "2d", 0.5, 0, 0.5], ["Al", "8l", 0, 0.2869, 0.1366], ["Al", "8l", 0, 0.3658, 0.3571]]}}, "values": {"formation_energy_eV_per_atom": -0.667, "energy_above_hull_meV_per_atom": 84, "cohesive_energy_eV_per_atom": 4.62, "band_gap_eV": 0.0, "states_at_fermi_level_per_eV_per_atom": 0.24, "unenhanced_sommerfeld_coefficient_mJ_per_K2_per_mol_of_atoms": 0.58, "density_g_per_cm3": 4.11, "volume_Å3_per_atom": 16.84, "magnetic_order": "none", "dimensions_of_bonding": 3, "is_polar": false, "nearest_neighbours_Å": {"Rh–Al": 2.53, "Al–Al": 2.55, "Sc–Rh": 2.94, "Sc–Al": 2.98}, "neighbours": {"Sc1": "12 Al (8 at 2.98 and 4 at 3.17 Å) and 2 Sc at 3.44 Å", "Sc2": "2 Rh at 2.94 Å, 12 Al at 3.02 to 3.29 Å and 1 Sc at 3.44 Å", "Rh": "8 Al (2 at 2.53, 2 at 2.63 and 4 at 2.68 Å) and 2 Sc at 2.94 Å", "Al1": "4 Al at 2.59 Å, 4 Rh at 2.63 Å and 4 Sc at 3.24 Å", "Al2": "4 Al (2 at 2.55, 1 at 2.59 and 1 at 2.72 Å), 2 Rh at 2.68 Å and 4 Sc (2 at 3.04, 1 at 3.17 and 1 at 3.29 Å) [1 more Al at 3.21 Å]", "Al3": "1 Rh at 2.53 Å, 4 Al (2 at 2.55, 1 at 2.57 and 1 at 2.72 Å) and 4 Sc (2 at 2.98 and 2 at 3.02 Å)"}, "shortest_distances_of_other_pairs_Å": {"Rh–Rh": 3.19}, "lowest_mixture_of_other_formulas": [{"formula": "Sc2Rh3Al9", "space_group": "C2/c", "share_of_atoms": 0.625, "formation_energy_eV_per_atom": -0.859, "structure_is_from": "Alexandria"}, {"formula": "ScAl2", "space_group": "Fd-3m", "share_of_atoms": 0.321, "formation_energy_eV_per_atom": -0.53, "structure_is_from": "the Materials Project"}, {"formula": "Sc2RhAl3", "space_group": "P6_3/mmc", "share_of_atoms": 0.054, "formation_energy_eV_per_atom": -0.818, "structure_is_from": "OQMD"}], "energy_above_that_mixture_meV_per_atom": 84}, "notes_on_the_results": {"notes": ["No lower state came from starting with parallel spins.", "Its electrons could fill whole bands, but these overlap the next by at least 0.82 eV."]}, "run_times": {"relaxation_and_ground_state": ["The learned potential PET-MAD, first guess at the structure, which DFT may not use (14 atoms): 14 s on 4 vCPUs (AMD EPYC).", "r²SCAN single point, 4 runs (14 atoms): from 6 s (40 k-points, spin-polarised) to 15 s (135 k-points, spin-polarised, light settings) on 4 vCPUs (AMD EPYC), summing to 38 s.", "r²SCAN single point (14 atoms, 432 k-points): 9 s on 16 vCPUs (Intel Xeon).", "r²SCAN relaxation (14 atoms, 160 k-points, 6 steps): 11 s on 16 vCPUs (AMD EPYC).", "r²SCAN single point with band energies (14 atoms, 192 k-points, bands at 166 k-points): 8 s on 16 vCPUs (AMD EPYC).", "Together these used 11 vCPU-minutes."]}}